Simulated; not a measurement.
{"formula": "Sr2Pt4Ge3Sb", "space_group": "P-4m2", "property": "plasma frequency and Fermi velocity", "method": {"name": "r²SCAN", "program": "The DFT code and BoltzTraP2 26.3.1", "known_error": "In our tests on 28 metals, its plasma frequencies missed the measured ones by 13% in the median and were mostly too high, most of all in the magnets Fe and FeSn, at 1.7 and 2.6 times the measured."}, "notes": ["BoltzTraP2 interpolated the bands from 252 irreducible k-points. The sums over the Fermi surface are at 300 K, without spin–orbit coupling. The plasma frequency is Drude's, unscreened. All electrons are taken to have one mean free path λ, which isn't calculated. Correlations that make electrons heavier are left out."], "structure": {"cell": {"a": 4.526, "c": 10.075}, "sites": [["Sr", "2g", 0, 0.5, 0.2456], ["Pt", "1a", 0, 0, 0], ["Pt", "1b", 0.5, 0.5, 0], ["Pt", "2g", 0, 0.5, 0.6343], ["Ge", "1c", 0.5, 0.5, 0.5], ["Ge", "2g", 0, 0.5, 0.8825], ["Sb", "1d", 0, 0, 0.5]], "relaxed_in": "r²SCAN", "starting_structure": "a calculated one from the Alexandria database"}, "values": {"plasma_frequency_eV": 4.53, "rms_fermi_velocity_1e5_m_per_s": 6.16, "resistivity_times_mean_free_path_1e-16_ohm_m2": 15.6, "lowest_plasma_frequency_eV": 2.47, "highest_plasma_frequency_eV": 5.26, "resistivity_times_mean_free_path_along_best_axis_1e-16_ohm_m2": 11.3, "resistivity_times_mean_free_path_along_worst_axis_1e-16_ohm_m2": 68.4}, "ground_state": {"method": "r²SCAN", "program": "dft", "energy_above_hull_meV_per_atom": 31, "magnetic_order": "none"}, "notes_on_the_results": {"notes": ["The plasma frequency is 5.26 eV in the ab plane and 2.47 along c, with a root mean square of 4.53. On their own k-mesh, these sums have 0.43 states per eV and atom at the Fermi level.", "The resistivity times λ is 11.3 × 10⁻¹⁶ Ω m² in the ab plane and 68.4 along c, with a harmonic mean of 15.6."]}, "run_times": {"this_property": ["r²SCAN single point with band energies (10 atoms, 216 k-points, bands at 50 k-points): 29 s on 4 vCPUs (AMD EPYC).", "r²SCAN single point with band energies, 4 runs (10 atoms, 216 k-points): from 16 s (bands at 105 k-points) to 34 s (bands at 320 k-points) on 16 vCPUs (AMD EPYC), summing to 1.9 min.", "BoltzTraP2, band interpolation and Boltzmann transport, 3 runs (10 atoms, 7 bands): from 7 s (50 irreducible k-points) to 8 s (252 irreducible k-points) on 4 vCPUs (AMD EPYC), summing to 22 s.", "Together these used 33 vCPU-minutes."]}}